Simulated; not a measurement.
{"formula": "AgNiTe", "space_group": "P4/nmm", "property": "electric field gradients and quadrupole couplings", "method": {"name": "r²SCAN", "program": "our DFT code", "known_error": "In our tests on 74 crystals, 83 quadrupole couplings of various elements lay typically 10% from the measured ones, and within 25% four times in five, though small ones can be far off."}, "notes": ["The gradients are for atoms at rest. Vzz is the tensor's principal value of largest size. A coupling is the size of eQVzz/h, for the isotope's tabulated quadrupole moment Q (Stone, IAEA, INDC(NDS)-0833, 2021).", "Spin–orbit coupling is left out, which can move the gradients at and beside Te. In our tests it moved some heavy elements' by next to nothing, and Bi's in Bi₂Se₃ by over half.", "The gradient at Ni is less sure than the known error says. In our repeats of gradients over 0.3 × 10²¹ V/m² that passed our other checks, our DFT code's and VASP's sizes differed by over a quarter at 17 of 48 sites of Ni and 12 of 44 of Ir, against 4% of all others."], "caution": "Some of these results are doubtful; see the notes after them.", "values": {"sites": {"Ag": {"Vzz_1e21_V_per_m2": -2.47, "asymmetry": 0.0}, "Ni": {"Vzz_1e21_V_per_m2": 2.38, "asymmetry": 0.0, "Vzz_axis": "along c", "isotope": "61Ni", "quadrupole_coupling_size_MHz": 9.32, "highest_NQR_line_MHz": 4.66}, "Te": {"Vzz_1e21_V_per_m2": -12.9, "asymmetry": 0.0}}}, "structure": {"origin_choice": 2, "cell": {"a": 4.263, "c": 6.155}, "sites": [["Ag", "2c", 0.25, 0.25, 0.285], ["Ni", "2a", 0.75, 0.25, 0], ["Te", "2c", 0.25, 0.25, 0.7527]], "relaxed_in": "r²SCAN", "starting_structure": "a calculated one from the Alexandria database"}, "ground_state": {"method": "r²SCAN", "program": "our DFT code", "energy_above_hull_meV_per_atom": 111, "magnetic_order": "none"}, "notes_on_the_results": {"notes": ["By Löwdin's projections, Ni's d orbitals hold 9.03 electrons, and dxy + dx²−y² − (dxz + dyz)/2 − dz² is +0.08, with z along the axis of Vzz. These counts move charge from anions to cations, so they compare only between sites with like neighbours, and to about 0.03 electron. A positive imbalance makes Vzz more positive, but uneven p orbitals, which aren't counted, often outweigh it.", "At Ag and Te, a coarser mesh of k-points may change the gradient by up to a quarter, or by 0.04 × 10²¹ V/m² where it is small."]}, "run_times": {"this_property": ["Our DFT code, r²SCAN single point with electric field gradients (6 atoms, 3,528 k-points): 7 s on 16 vCPUs (AMD EPYC).", "Our DFT code, r²SCAN single point with electric field gradients (6 atoms, 1,694 k-points): 10 s on 4 vCPUs (AMD EPYC).", "Our DFT code, r²SCAN single point (6 atoms, 768 k-points): 10 s on 4 vCPUs (AMD EPYC).", "Together these used 3.2 vCPU-minutes."]}}